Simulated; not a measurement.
{"formula": "In4Sn3O12", "space_group": "P1", "property": "point defect", "of": {"defect": "Sn vacancy", "site": ["Sn", "1a", 0.2558, 0.0831, 0.5444]}, "method": {"name": "r²SCAN supercell at one k-point, searched from several starting structures in PBEsol, corrected for its size, and set against HSE06's band edges", "program": "VASP 6.6.1, with our DFT code for the band edges and the permittivity, and pydefect 0.10.1 for the correction", "known_error": "This sort of defect wasn't checked systematically, but donors' levels deeper than 0.1 eV were 0.4 eV from measured ones on average, and anion vacancies' 0.6 eV, and localised holes were up to 0.8 eV too deep; formation energies were 0.5 eV off for Schottky and Frenkel pairs, nearly all in halides, and a like calculation of neutral oxygen vacancies was 0.8 eV off."}, "notes": ["At a charge of −2 or above, the vacancy's holes can bond the anions around it in many ways. So further starting structures brought those anions together, or moved one towards the empty site. The most promising new structures, if any, were also relaxed in r²SCAN, and count where it finds them clearly lower. A still lower one isn't ruled out.", "O₂ is taken as no richer than at 1000 K and 1 bar, and all else is at 0 K.", "The remaining notes are on the crystal's structure and ground state.", "The gap of an oxide of Zn, Cd, In or tetravalent Sn in r²SCAN is often half the real one."], "caution": "Some of these results are doubtful; see the notes after them.", "values": {"host_band_gap_eV": 2.75, "stable_charges": null, "transition_levels": [{"charges": "+4/+3", "above_valence_band_eV": 0.74, "below_conduction_band_eV": 2.0}, {"charges": "+3/+1", "above_valence_band_eV": 0.84, "below_conduction_band_eV": 1.91}, {"charges": "+1/0", "above_valence_band_eV": 1.65, "below_conduction_band_eV": 1.1}, {"charges": "0/-3", "above_valence_band_eV": null, "below_conduction_band_eV": null}, {"charges": "-3/-4", "above_valence_band_eV": 2.17, "below_conduction_band_eV": 0.57, "kind": "hole localised at the defect"}], "formation_energy_with_fermi_level_at_valence_band_top_eV": {"+4": 2.08, "+3": 2.82, "+2": 3.71, "+1": 4.5, "0": 6.14, "-1": null, "-2": null, "-3": null, "-4": null}, "formation_energy_with_fermi_level_in_mid_gap_eV": 5.87, "growth_for_these_energies": {"favours_the_defect": "most", "chemical_potentials_from_elements_at_0_K_eV": {"Sn": -3.41}, "in_equilibrium_with": ["the phases into which the crystal would decompose, in its place", "O₂ gas at 1000 K and 1 bar", "solid SnO₂ from the Materials Project"]}, "opposite_growth": {"chemical_potentials_from_elements_at_0_K_eV": {"Sn": 0.0}, "in_equilibrium_with": ["the phases into which the crystal would decompose, in its place", "elemental Sn"], "adds_to_formation_energy_eV": 3.41}, "unpaired_electrons": {"+4": 0, "+3": 1, "+1": 1, "0": 0, "-3": null, "-4": null}}, "structure": {"cell": {"a": 6.184, "b": 6.242, "c": 6.273, "alpha": 99.47, "beta": 99.46, "gamma": 99.46}, "sites": [["In", "1a", 0, 0, 0], ["In", "1a", 0.0924, 0.5525, 0.2547], ["In", "1a", 0.5343, 0.2897, 0.18], ["In", "1a", 0.7058, 0.8153, 0.4666], ["Sn", "1a", 0.2558, 0.0831, 0.5444], ["Sn", "1a", 0.3968, 0.6902, 0.8627], ["Sn", "1a", 0.7922, 0.3746, 0.7243], ["O", "1a", 0.0781, 0.5859, 0.9063], ["O", "1a", 0.2159, 0.2647, 0.294], ["O", "1a", 0.3022, 0.7595, 0.5544], ["O", "1a", 0.3403, 0.0032, 0.9568], ["O", "1a", 0.4521, 0.373, 0.7511], ["O", "1a", 0.478, 0.6252, 0.1739], ["O", "1a", 0.574, 0.105, 0.4609], ["O", "1a", 0.7147, 0.7684, 0.8058], ["O", "1a", 0.8106, 0.2736, 0.0248], ["O", "1a", 0.8144, 0.4975, 0.4479], ["O", "1a", 0.9856, 0.1179, 0.6822], ["O", "1a", 0.9841, 0.8667, 0.2874]], "relaxed_in": "r²SCAN", "starting_structure": "a calculated one from the Materials Project"}, "ground_state": {"method": "r²SCAN", "program": "our DFT code", "energy_above_hull_meV_per_atom": 40, "magnetic_order": "none"}, "notes_on_the_results": {"notes": ["Charges from +4 to −4 were calculated, in a supercell of 76 atoms whose images lie 9.5 Å apart. There, at one mean-value k-point, away from Γ, VASP relaxed 91 defect structures with PBEsol, and then, with r²SCAN, the best at each charge that the defect held. A relaxation stops, often at its first step in the second functional, once it is predicted to gain under 4 meV more in the first or 8 meV in the second, and that gain is counted. One that runs out of steps may have up to 50 meV left. The size correction (after Kumagai and Oba) uses a static permittivity of 15.9 to 19.7 by axis. Of three sites it is on the one that is lowest at a charge of −4, by 0.23 and 1.33 eV in PBEsol. Its other charges were started only there, and on another site its levels may differ.", "Aligned by the mean electrostatic potential, HSE06's valence-band top lies 0.78 eV below r²SCAN's, and its conduction-band bottom 0.17 eV above r²SCAN's, whose gap is 1.80 eV with the supercell's settings. These values leave out spin–orbit coupling, which hardly changes the ground state's gap. Unless it is said below, a deep level stays put while those edges move, so its depth changes by that edge's shift.", "The level (+3/+1) takes more than one electron at once, but there the charge +2 lies 0.05 eV higher, so near that a negative U isn't shown. At the level (−3/−4) the hole is localised on a single O (one with 2 In and 1 Sn neighbours). Its energy is taken from the orbital that it empties, in the distorted cell with that orbital filled, since r²SCAN would spread it out, and moves with the valence-band top from r²SCAN to HSE06.", "At a charge of −4, its 6 nearest O (at first 2.03 to 2.21 Å away) move about 0.3 Å outwards. At a charge of 0, one O atom nearby moves 2.0 Å, into the empty site, and then has 2 O at 1.45 Å. At a charge of +1, with one unpaired electron and 84% of the atoms' spin on three O, one O atom nearby moves 1.7 Å towards the site, and then has 2 O at 1.35 to 1.40 Å. At a charge of +3, with one unpaired electron and 73% of the atoms' spin on two O, one O atom nearby moves 1.3 Å towards the site, and then has 2 O at 1.45 to 1.49 Å, while one other O atom moves 1.2 Å, and 4 atoms have between them formed 3 O–O bonds of 1.41 to 1.49 Å. At a charge of +4, one O atom nearby moves 1.9 Å, and then has 1 O at 1.29 Å, while 2 other O atoms move 0.9 to 1.2 Å, and 4 atoms have between them formed 2 O–O bonds of 1.29 to 1.32 Å. At a charge of −3 the defect has the localised hole. 81% of its orbital is on one O. The O's bond to Sn, of 1.99 Å, lengthens by 0.08 Å, and its 2 bonds to In, of 2.08 to 2.25 Å, lengthen by between 0.09 and 0.22 Å.", "At a charge of −2 it or the atoms near it can rearrange, but the best such structure that was found misses being stable by 0.46 eV where it comes nearest: one O atom nearby moves 1.0 Å, and then has 1 O at 1.49 Å, while one other O atom moves 0.7 Å.", "These energies put the crystal 40 meV per atom above its competing phases of other formulas, so it is taken as level with them, which narrows the chemical potentials' range or fixes them.", "At a charge of 0 the defect can capture a hole from the valence-band top, which frees 1.65 eV. Its luminescence isn't settled, since the run at a charge of +1 with the atoms held didn't finish.", "With the Fermi level at the conduction-band bottom, In on Sn's site and a distant vacancy of In together may cost less, so there this vacancy may turn into such a pair. By this method a hole also traps itself in the perfect crystal, by 0.64 eV, so no more than the rest of its depth binds it to the defect.", "The size correction reaches 3.0 eV, so the energy at a charge of −4 is less sure. The level (+4/+3) lies inside r²SCAN's own valence band, and would leave the gap if it moved with that edge to HSE06's. By this method, the last hole at a charge of +4 is bound hardly more deeply, if at all, than one that traps itself in the perfect crystal, which gains 0.64 eV with its self-interaction avoided. So it may belong or pass to the host, and that charge may not be stable. Only the nearest neighbours are listed, so longer bonds may be left out. HSE06 often makes so wide a gap too narrow, by a few tenths of an eV or, in the widest, by over 2 eV, so levels may lie further from one edge or both than is given, and one just inside the true gap may be missed. The edges' error also passes into the formation energies of charged states, and of those with a shallow or localised carrier.", "The charges +3 and −3 are stable by 0.07 eV at most, which is within this method's error, so they may not all be stable.", "Another form of this crystal is 1 meV per atom lower, so this one may be unstable to a distortion that this supercell can't hold.", "Separate calculations, on this crystal or similar ones, suggest that, at a charge of −1, −2, −3 or −4, the vacancy may have a lower structure than this search found, in which an atom of another element has left its own site for the empty one. So the values that this is estimated to change most aren't given, and others may be off by some tenths of an eV. The other values and notes are for the structures that were found, which may persist behind a barrier that wasn't calculated."]}, "run_times": {"this_property": ["Our DFT code, r²SCAN single point (19 atoms, 48 k-points): 17 s on 4 vCPUs (AMD EPYC).", "Our DFT code, HSE06 single point with band energies (19 atoms, 48 k-points, bands at 1 k-point): 2.6 min on 16 vCPUs (AMD EPYC).", "Our DFT code, r²SCAN single point with band energies (19 atoms, 100 k-points, bands at 4 k-points): 13 s on 16 vCPUs (AMD EPYC).", "Our DFT code, r²SCAN DFPT Γ-point phonons, permittivity and Born charges with their ground state (19 atoms, 75 k-points, further k-points of its own for the field's response): 5.1 min on 16 vCPUs (AMD EPYC).", "pydefect, finite-size charge corrections, 95 runs: 1 to 8 s each on 4 vCPUs, summing to 4.2 min.", "Its runs, timed or not, include those on the perfect crystal, and any on an element, but not those behind its hull of competing phases."]}}